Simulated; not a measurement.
{"formula": "Pd14CuBi", "space_group": "Amm2", "property": "relaxed structure and formation energy", "method": {"name": "r²SCAN", "program": "our DFT code", "known_error": "On alloys and other crystals with few anions or none in our tests, it missed measured formation enthalpies by 0.05 eV per atom and volumes by 1.5% on average. Its competing phases and elements may have used any of our builds. Put on one zero, their energies agreed within 0.13 meV per atom in nine of ten, but about one magnetic run in fifty ended in another state."}, "notes": ["A learned potential took the relaxation's first steps, and DFT finished it. No distortion of lower symmetry was looked for, except any that an order of spins or orbitals brings, so the crystal may be unstable against one.", "The values with spin–orbit coupling rest on a further run, with no atom moved and the spins started along c. All the others leave it out. In our tests on six compounds, our DFT code and VASP differed by 0.01 eV per atom on average in the coupling's effect on the formation energy.", "The hull is built from a list of measured and predicted phases of these elements, in the same method. Most of those were relaxed by a learned potential and then loosely by DFT, which in a few left the potential's cell as it was.", "In our tests the cohesive energies of 22 transition metals missed by 0.4 eV per atom on average, and a compound carries its elements' errors in proportion.", "Without spin–orbit coupling, which lowers free atoms of Tl, Pb, Bi and Po, the cohesive energy is too high.", "The states at the Fermi level are averaged over about 0.1 eV.", "A label such as Pd1 counts that element's sites, in the structure's order.", "The formation energy is relative to fcc Pd (ferromagnetic in r²SCAN, unlike the real metal; the moments lower that metal by about 10 meV per Pd atom), fcc Cu and rhombohedral Bi.", "Our list of phases has no other structure of this formula, so none was compared."], "caution": "Some of these results are doubtful; see the notes after them.", "structure": {"cell": {"a": 9.119, "b": 5.621, "c": 9.552}, "sites": [["Pd", "2a", 0, 0, 0], ["Pd", "2a", 0, 0, 0.4988], ["Pd", "4c", 0.2445, 0, 0.6691], ["Pd", "4c", 0.2514, 0, 0.1714], ["Pd", "4d", 0, 0.2484, 0.2497], ["Pd", "4e", 0.5, 0.2486, 0.5945], ["Pd", "8f", 0.251, 0.2458, 0.4202], ["Cu", "2b", 0.5, 0, 0.342], ["Bi", "2b", 0.5, 0, 0.8436]], "relaxed_in": "r²SCAN", "before_relaxation": {"source": "a calculated one from the Alexandria database", "space_group": "Amm2", "cell": {"a": 9.227, "b": 5.682, "c": 9.659}, "sites": [["Pd", "2a", 0, 0, 0], ["Pd", "2a", 0, 0, 0.4984], ["Pd", "4c", 0.2448, 0, 0.6691], ["Pd", "4c", 0.2517, 0, 0.1717], ["Pd", "4d", 0, 0.2485, 0.2494], ["Pd", "4e", 0.5, 0.2486, 0.5948], ["Pd", "8f", 0.2509, 0.246, 0.4206], ["Cu", "2b", 0.5, 0, 0.3427], ["Bi", "2b", 0.5, 0, 0.8439]]}}, "values": {"formation_energy_eV_per_atom": -0.051, "energy_above_hull_meV_per_atom": 40, "cohesive_energy_eV_per_atom": 4.03, "band_gap_eV": 0.0, "states_at_fermi_level_per_eV_per_atom": 1.15, "unenhanced_sommerfeld_coefficient_mJ_per_K2_per_mol_of_atoms": 2.71, "density_g_per_cm3": 11.95, "volume_Å3_per_atom": 15.3, "magnetic_order": "ferromagnetic", "kind_of_order_is_decided_in_this_method": false, "net_moment_μB_per_formula_unit": 2.56, "formation_energy_with_spin_orbit_eV_per_atom": -0.037, "band_gap_with_spin_orbit_eV": 0.0, "states_at_fermi_level_with_spin_orbit_per_eV_per_atom": 1.21, "dimensions_of_bonding": 3, "is_polar": true, "nearest_neighbours_Å": {"Pd–Cu": 2.75, "Pd–Pd": 2.75, "Pd–Bi": 2.76}, "neighbours": {"Pd1, Pd2 and Pd5": "12 Pd at 2.75 to 2.83 Å [anticuboctahedron]", "Pd3": "11 Pd at 2.75 to 2.81 Å and 1 Bi at 2.86 Å [cuboctahedron]", "Pd4": "11 Pd at 2.75 to 2.82 Å and 1 Cu at 2.79 Å [cuboctahedron]", "Pd6": "2 Cu at 2.75 and 2.79 Å, 2 Bi at 2.76 and 2.78 Å and 8 Pd at 2.77 to 2.83 Å [anticuboctahedron]", "Pd7": "10 Pd at 2.75 to 2.86 Å, 1 Cu at 2.76 Å and 1 Bi at 2.78 Å [cuboctahedron]", "Cu": "10 Pd (2 at 2.75, 4 at 2.76 and 4 at 2.79 Å) and 2 Bi at 2.81 Å [anticuboctahedron]", "Bi": "10 Pd (2 at 2.76, 6 at 2.78 and 2 at 2.86 Å) and 2 Cu at 2.81 Å [anticuboctahedron]"}, "lowest_mixture_of_other_formulas": [{"formula": "Pd13Bi2", "space_group": "P-1", "share_of_atoms": 0.469, "formation_energy_eV_per_atom": -0.161, "structure_is_from": "our own calculations"}, {"formula": "Pd", "share_of_atoms": 0.406}, {"formula": "PdCu", "space_group": "Pm-3m", "share_of_atoms": 0.125, "formation_energy_eV_per_atom": -0.124, "structure_is_from": "the Materials Project"}], "energy_above_that_mixture_meV_per_atom": 40}, "notes_on_the_results": {"notes": ["The magnetic order is undecided, since the lowest states are too close to rank with confidence. DFT often gives a metal weak moments that the real one lacks, so this one's may not be real."]}, "run_times": {"relaxation_and_ground_state": ["The learned potential PET-MAD, first guess at the structure, which DFT may not use (16 atoms): 16 s on 4 vCPUs (AMD EPYC).", "Our DFT code, r²SCAN single point, 2 runs (16 atoms): 44 s (144 k-points, light settings) and 52 s (48 k-points, spin-polarised) on 4 vCPUs (Intel Xeon).", "Our DFT code, r²SCAN single point, 26 runs (spin-polarised): from 13 s (16 atoms, 144 k-points, light settings) to 3.0 min (32 atoms, 480 k-points) on 16 vCPUs, summing to 24 min.", "Our DFT code, r²SCAN relaxation (16 atoms, 180 k-points, spin-polarised, 4 steps): 69 s on 16 vCPUs (Intel Xeon).", "Our DFT code, r²SCAN single point, 18 runs (spin-polarised, light settings): from 89 s (32 atoms, 72 k-points) to 4.9 min (32 atoms, 64 k-points) on 16 vCPUs, summing to 50 min.", "Our DFT code, r²SCAN single point with band energies (16 atoms, 960 k-points, bands at 154 k-points, spin-polarised): 3.6 min on 16 vCPUs (Intel Xeon).", "Our DFT code, r²SCAN single point with density of states (16 atoms, 90 k-points, 720-point k-mesh for the density of states, spin-polarised): 61 s on 16 vCPUs (Intel Xeon).", "Our DFT code, r²SCAN+SOC single point with density of states (16 atoms, 90 k-points, 720-point k-mesh for the density of states): 1.9 min on 16 vCPUs (AMD EPYC).", "Together these used 22 vCPU-hours."]}}